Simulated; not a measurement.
{"series": "β-Hydride elimination from OiPr in MCl3(OiPr), in the gas", "what_changes": "the central atom, M", "about": "These values are gathered from the members' own records, and the series may have further members that aren't given here. A pair of members is compared in the methods that have both. The methods disagree on it if two put it in opposite orders, each by more than any stated margin, and it's otherwise too close to tell if one is within that margin. Signs are counted likewise. A percentage is null where the mean size is within the margin. Agreement between methods doesn't show that they're right.", "quantities": [{"quantity": "the reaction's enthalpy at 298 K, in kJ/mol", "methods_and_checks": ["Single points, in Gaussian bases, on PBE0-D3(BJ) structures, with shared vibrational and spin–orbit terms. CCSD(T) is in a triple-zeta basis, with MP2's correction to quadruple zeta. A member may never have been made. The check that follows covers only the members that are marked as within it. On 16 measured enthalpies of reductive elimination (of H2, CH4, SiH4 or a halogen, mostly from groups 13 and 14), ωB97M-V is off by a mean of 11 kJ/mol (3.7%), and passes the marks that were set beforehand."], "members": [{"member": "TiCl3(OiPr)", "note": "In PBE0-D3(BJ), the saddle keeps 1 stray imaginary mode, of up to 57i cm⁻¹, which pushing the atoms that way didn't remove.", "ωB97M-V": 233.7, "PBE0-D3(BJ)": 248.7, "r²SCAN-D4": 253.4, "ωB97M(2)": 252.7, "CCSD(T)": 251.7}, {"member": "ZrCl3(OiPr)", "note": "In PBE0-D3(BJ), the saddle keeps 1 stray imaginary mode, of up to 54i cm⁻¹, which pushing the atoms that way didn't remove.", "ωB97M-V": 255.6, "PBE0-D3(BJ)": 262.0, "r²SCAN-D4": 260.5, "ωB97M(2)": 264.5, "CCSD(T)": 263.9}, {"member": "HfCl3(OiPr)", "ωB97M-V": 251.2, "PBE0-D3(BJ)": 257.1, "r²SCAN-D4": 257.5, "ωB97M(2)": 260.5, "CCSD(T)": 268.7}, {"member": "SiCl3(OiPr)", "ωB97M-V": 164.9, "PBE0-D3(BJ)": 163.6, "r²SCAN-D4": 163.3, "ωB97M(2)": 165.2, "CCSD(T)": 167.8}, {"member": "GeCl3(OiPr)", "ωB97M-V": 85.2, "PBE0-D3(BJ)": 87.0, "r²SCAN-D4": 86.7, "ωB97M(2)": 90.8, "CCSD(T)": 92.0}, {"member": "SnCl3(OiPr)", "ωB97M-V": 68.6, "PBE0-D3(BJ)": 71.2, "r²SCAN-D4": 73.2, "ωB97M(2)": 74.7, "CCSD(T)": 76.0}], "agreement": {"margin": 4.0, "all methods": {"on_each_member's_sign": {"agree": 6, "disagree": 0}, "on_each_pair's_order": {"agree": 14, "disagree": 1}}, "PBE0-D3(BJ) against ωB97M-V": {"on_each_member's_sign": {"agree": 6, "disagree": 0}, "on_each_pair's_order": {"agree": 15, "disagree": 0}, "mean_difference": 5.07, "mean_absolute_difference_as_percent_of_the_mean_size": 3.1, "mean_absolute_difference_in_changes_between_members_as_percent_of_their_mean_size": 6.6}, "r²SCAN-D4 against ωB97M-V": {"on_each_member's_sign": {"agree": 6, "disagree": 0}, "on_each_pair's_order": {"agree": 14, "disagree": 0, "too_close_to_tell": 1}, "mean_difference": 5.9, "mean_absolute_difference_as_percent_of_the_mean_size": 3.6, "mean_absolute_difference_in_changes_between_members_as_percent_of_their_mean_size": 8.1}, "ωB97M(2) against ωB97M-V": {"on_each_member's_sign": {"agree": 6, "disagree": 0}, "on_each_pair's_order": {"agree": 14, "disagree": 0, "too_close_to_tell": 1}, "mean_difference": 8.2, "mean_absolute_difference_as_percent_of_the_mean_size": 4.6, "mean_absolute_difference_in_changes_between_members_as_percent_of_their_mean_size": 7.2}, "CCSD(T) against ωB97M-V": {"on_each_member's_sign": {"agree": 6, "disagree": 0}, "on_each_pair's_order": {"agree": 14, "disagree": 1}, "mean_difference": 10.1, "mean_absolute_difference_as_percent_of_the_mean_size": 5.7, "mean_absolute_difference_in_changes_between_members_as_percent_of_their_mean_size": 7.2}}}, {"quantity": "the saddle point's enthalpy over the separate reactants at 298 K, in kJ/mol", "methods_and_checks": ["Single points, in Gaussian bases, on PBE0-D3(BJ) structures, with shared vibrational and spin–orbit terms. CCSD(T) is in a triple-zeta basis, with MP2's correction to quadruple zeta. A member may never have been made. The check that follows covers only the members that are marked as within it. A check on 9 measured activation energies (of β-hydride elimination from alkyls of B, Al and Ga, and of the decay of SiH4, Si2H6 and GeH4) missed its marks, as only 5 gave a saddle in PBE0. With ωB97M-V added for such saddles, 9 of the same cases give one, and ωB97M-V is off by a mean of 10 kJ/mol (6.3%), and most on Si2H6, whose saddle lies under its products. Its changes between like molecules are 83% off, and too few are clear for a verdict."], "members": [{"member": "TiCl3(OiPr)", "note": "In enthalpy the saddle lies below the separate products, so parting those takes more than this barrier. In PBE0-D3(BJ), the saddle keeps 1 stray imaginary mode, of up to 57i cm⁻¹, which pushing the atoms that way didn't remove.", "ωB97M-V": 195.4, "PBE0-D3(BJ)": 206.8, "r²SCAN-D4": 206.5, "ωB97M(2)": 212.1, "CCSD(T)": 210.9}, {"member": "ZrCl3(OiPr)", "note": "In enthalpy the saddle lies below the separate products, so parting those takes more than this barrier. In PBE0-D3(BJ), the saddle keeps 1 stray imaginary mode, of up to 54i cm⁻¹, which pushing the atoms that way didn't remove.", "ωB97M-V": 182.0, "PBE0-D3(BJ)": 190.5, "r²SCAN-D4": 184.5, "ωB97M(2)": 191.9, "CCSD(T)": 193.7}, {"member": "HfCl3(OiPr)", "note": "PBE0-D3(BJ) gave no saddle here that could be followed down to both sides, so for this barrier the structures and vibrations of the saddle and the reactants are ωB97M-V's. In enthalpy the saddle lies below the separate products, so parting those takes more than this barrier.", "ωB97M-V": 183.9, "PBE0-D3(BJ)": 188.7, "r²SCAN-D4": 183.8, "ωB97M(2)": 191.4, "CCSD(T)": 201.5}, {"member": "SiCl3(OiPr)", "ωB97M-V": 287.0, "PBE0-D3(BJ)": 275.6, "r²SCAN-D4": 271.3, "ωB97M(2)": 293.7, "CCSD(T)": 299.0}, {"member": "GeCl3(OiPr)", "ωB97M-V": 248.2, "PBE0-D3(BJ)": 236.5, "r²SCAN-D4": 229.3, "ωB97M(2)": 255.5, "CCSD(T)": 258.1}, {"member": "SnCl3(OiPr)", "ωB97M-V": 183.6, "PBE0-D3(BJ)": 176.3, "r²SCAN-D4": 166.0, "ωB97M(2)": 190.2, "CCSD(T)": 193.0}], "agreement": {"margin": 4.0, "all methods": {"on_each_member's_sign": {"agree": 6, "disagree": 0}, "on_each_pair's_order": {"agree": 12, "disagree": 0, "too_close_to_tell": 3}}, "PBE0-D3(BJ) against ωB97M-V": {"on_each_member's_sign": {"agree": 6, "disagree": 0}, "on_each_pair's_order": {"agree": 12, "disagree": 0, "too_close_to_tell": 3}, "mean_difference": -0.95, "mean_absolute_difference_as_percent_of_the_mean_size": 4.3, "mean_absolute_difference_in_changes_between_members_as_percent_of_their_mean_size": 25.6}, "r²SCAN-D4 against ωB97M-V": {"on_each_member's_sign": {"agree": 6, "disagree": 0}, "on_each_pair's_order": {"agree": 12, "disagree": 0, "too_close_to_tell": 3}, "mean_difference": -6.45, "mean_absolute_difference_as_percent_of_the_mean_size": 5.1, "mean_absolute_difference_in_changes_between_members_as_percent_of_their_mean_size": 30.9}, "ωB97M(2) against ωB97M-V": {"on_each_member's_sign": {"agree": 6, "disagree": 0}, "on_each_pair's_order": {"agree": 12, "disagree": 0, "too_close_to_tell": 3}, "mean_difference": 9.12, "mean_absolute_difference_as_percent_of_the_mean_size": 4.3, "mean_absolute_difference_in_changes_between_members_as_percent_of_their_mean_size": 8.3}, "CCSD(T) against ωB97M-V": {"on_each_member's_sign": {"agree": 6, "disagree": 0}, "on_each_pair's_order": {"agree": 12, "disagree": 0, "too_close_to_tell": 3}, "mean_difference": 12.7, "mean_absolute_difference_as_percent_of_the_mean_size": 5.9, "mean_absolute_difference_in_changes_between_members_as_percent_of_their_mean_size": 8.0}}}]}